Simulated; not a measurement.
{"formula": "LiBiCoF6", "space_group": "P-31c", "property": "refractive index and optical absorption", "method": {"name": "r²SCAN+U by independent particles, moved to HSE06's gap, without excitons, local fields, phonons or spin–orbit coupling", "program": "dft", "known_error": "We have no test on magnets, and in our tests on 54 other crystals with direct gaps over 1.2 eV, it missed the refractive index measured below the gap by 3% on average."}, "notes": ["In a magnet one shift for all transitions is crude, and those within an ion's own shell, which colour many such crystals, are missing. If p, d or f levels of Bi form a band edge, spin–orbit coupling mixes them, which can brighten a weak or forbidden transition, though not one that parity forbids, and can shrink the spread between polarisations.", "Spin–orbit coupling, which is left out, narrows the band gap by an estimated 0.48 eV, and may move the onsets by as much.", "The onsets share the error of HSE06's gap. In our tests on 44 magnetic insulators of 3d metals, HSE06 missed the measured gap, mostly an edge of absorption, by 0.7 eV on average, and was usually too wide.", "The remaining notes are on the crystal's structure and ground state.", "In our tests on five chlorides and bromides, the gap in r²SCAN with a U was up to 1.5 eV too narrow. We have tested no fluoride, whose gap may be several eV too narrow.", "With spin–orbit coupling a gap in r²SCAN+U is usually too narrow, so it needn't be nearer the real one than the gap without.", "r²SCAN+U can choose the wrong magnetic order, or give one to a crystal that really has none."], "caution": "Some of these results are doubtful; see the notes after them.", "values": {"refractive_index_at_long_wavelengths": 1.64, "electronic_permittivity": 2.67, "refractive_index_at_589_nm": 1.66, "refractive_index_at_589_nm_by_polarisation": {"across c": 1.65, "along c": 1.66}, "birefringence_at_long_wavelengths": 0.006, "birefringence_at_589_nm": 0.007, "abbe_number": 43, "onset_of_direct_absorption_at_1_per_μm_eV": 5.53, "onset_above_band_gap_eV": 0.51, "onset_of_direct_absorption_at_10_per_μm_eV": 6.34, "direct_absorption_at_589_nm_per_μm": 0, "efficiency_of_an_ideal_solar_cell_0.5_μm_thick_by_direct_absorption_percent": 0.0}, "structure": {"cell": {"a": 5.22, "c": 9.877}, "sites": [["Li", "2c", "1/3", "2/3", 0.25], ["Bi", "2b", 0, 0, 0], ["Co", "2d", "2/3", "1/3", 0.25], ["F", "12i", -0.0025, 0.3506, 0.6374]], "relaxed_in": "r²SCAN+U (U = 2.3 eV on Co)", "starting_structure": "a calculated one from the Alexandria database"}, "ground_state": {"method": "r²SCAN+U", "program": "dft", "energy_above_hull_meV_per_atom": 28, "magnetic_order": "antiferromagnetic"}, "notes_on_the_results": {"notes": ["Every transition is moved up by 1.07 eV, which makes the least direct gap 5.06 eV, as in HSE06. The band gap in HSE06 is 5.02 eV, and without phonons nothing is absorbed between the two.", "The transition across r²SCAN+U's least direct gap is weak: its Kane energy 2|p|²/m is 0.01 eV, as a mean over polarisations (0.02 across c and 0.00 along c). That is summed over the 2 transitions within about 0.03 eV of the lowest. The first transition at that point whose mean Kane energy is 1 eV or more lies 2.25 eV higher.", "Direct absorption that is under 1 per μm, but can still matter in a thick piece, begins at the least direct gap of 5.06 eV.", "Some polarisation reaches 1 per μm at 5.08 eV, but from 5.12 to 5.51 eV none does, and only at 5.67 eV do they all. By axis, it is first reached at 5.08 eV across c and 5.67 eV along c. In between, the strongest absorption falls back to 0.00 per μm, at 5.37 eV.", "Up to 12 eV, the mean ε₂, smoothed by 0.1 eV, has peaks of 2.7 at 7.4 eV and 2.9 at 10.0 eV.", "A weaker band lies below the main absorption, and the onset at 1 per μm may be either's.", "The remaining notes are on the crystal's structure and ground state.", "The ground state's band edges weren't searched for again with spin–orbit coupling, so its gap with that may be too wide."]}, "run_times": {"this_property": ["HSE06 single point with band energies (36 atoms, 12 k-points, bands at 7 k-points, spin-polarised): 3.8 min on 16 vCPUs (Intel Xeon).", "r²SCAN+U single point with independent-particle optics (36 atoms, 96 k-points, 277 bands, k·p interpolation between the k-points, spin-polarised): 5.8 min on 16 vCPUs (Intel Xeon).", "r²SCAN+U single point with independent-particle optics (36 atoms, 96 k-points, 1 k-point for the optics, 80 empty bands, spin-polarised): 2.1 min on 16 vCPUs (Intel Xeon).", "Together these used 3.1 vCPU-hours."]}}